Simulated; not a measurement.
{"formula": "CsGaHfCl6", "space_group": "P-31c", "property": "band gap", "method": {"name": "HSE06, without phonons or spin–orbit coupling, but for the values that name the coupling", "program": "dft"}, "notes": ["HSE06's band edges were sought on its k-mesh, at points where the ground state's bands lie at or near their edges, and where its own levels pointed to a narrower gap. So a place that symmetry doesn't fix is usually taken from those bands, and is only rough.", "The change that spin–orbit coupling makes to the gap is from HSE06 made self-consistent with it.", "Coordinates of k are in the reciprocal axes of the conventional cell."], "values": {"band_gap_eV": 4.25, "gap_type": "indirect", "valence_top_at": "K", "conduction_bottom_at": "near k = (0.17, 0.17, 0.11)", "least_direct_gap_eV": 4.29, "least_direct_gap_at": "near k = (0.2, 0.2, 0)", "band_gap_with_spin_orbit_eV": 4.17, "least_direct_gap_with_spin_orbit_eV": 4.22}, "structure": {"cell": {"a": 7.259, "c": 13.906}, "sites": [["Cs", "2b", 0, 0, 0], ["Ga", "2c", "1/3", "2/3", 0.25], ["Hf", "2d", "2/3", "1/3", 0.25], ["Cl", "12i", 0.0501, 0.3984, 0.6478]], "relaxed_in": "r²SCAN+rVV10", "starting_structure": "a calculated one from the Alexandria database"}, "ground_state": {"method": "r²SCAN+rVV10", "program": "dft", "energy_above_hull_meV_per_atom": 93, "band_gap_eV": 3.55, "band_gap_with_spin_orbit_eV": 3.45, "magnetic_order": "none"}, "notes_on_the_results": {"notes": ["At their nearest, the two edges' k-points lie 0.29 Å⁻¹ apart."], "on_the_method": {"known_error": "In our tests on ten ionic halides to which it gave 4 to 6 eV, HSE06 was 1.1 to 2.6 eV narrower than the measured band gap."}}, "run_times": {"this_property": ["HSE06 single point with band energies, 2 runs (18 atoms, 12 k-points): 43 s (bands at 5 k-points) and 49 s (bands at 3 k-points) on 16 vCPUs (Intel Xeon).", "HSE06+SOC single point with band energies (18 atoms, 12 k-points, bands at 3 k-points): 5.3 min on 32 vCPUs (Intel Xeon).", "Together these used 3.2 vCPU-hours."]}}